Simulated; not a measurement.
{"series": "Quadrupole couplings: oxygen vacancies in amorphous In–Ga oxide (In:Ga = 3:1)", "what_changes": "the site", "about": "These values are gathered from the members' own records, and the series may have further members that aren't given here. A pair of members is compared in the methods that have both. The methods disagree on it if two put it in opposite orders, each by more than any stated margin, and it's otherwise too close to tell if one is within that margin. Signs are counted likewise. A percentage is null where the mean size is within the margin. Agreement between methods doesn't show that they're right.", "quantities": [{"quantity": "the size of ⁷¹Ga's C_Q at a metal with a share of the trapped electrons at charge 0, in MHz", "methods_and_checks": ["Plane-wave PAW DFT in VASP 6.6.1, with the potentials In_d, Ga_d_GW, Zn, O and H, at 450 eV, in a periodic amorphous cell of about 72 metal atoms, made self-consistent at the one k-point (¼, ¼, ¼). Each run begins with a rough one in PBEsol, which in a charged cell gives a BRMIX warning, as it starts from neutral atoms. Every run is a single point at a structure that r²SCAN relaxed in our DFT code, in a cell that a learned potential had quenched. A defect's structure is a minimum from a search about one site. It needn't be the lowest there, nor its charge the stable one. The cell has one defect for about 100 O, and a uniform background cancels any charge. Its O are matched to the perfect film's by the least movement, which also names any vacant site, and a distance from the defect is from the nearest of that site and its H. r²SCAN and LAK are meta-GGAs, and HSE06 is a screened hybrid. A quadrupole coupling, as NMR sees it, is C_Q = eQV_zz/h, where V_zz is the largest principal value in size of the electric field gradient at the nucleus, with the atoms at rest and no spin. η is that tensor's asymmetry, from 0 to 1, and near 1 the sign of C_Q means little. Phys. 116, 1328, 2018), the last good to 8%. The cores are frozen, so their polarisation is left out. The atoms described are any H, any hydroxyl's O, the nearest metal to any H on metal and, where electrons are trapped, the nearby metal or pair of metals whose spheres gain most s electrons in r²SCAN. Beside an H, those must also match the metals that hold the electrons in our DFT code. If that leaves no O or no metal, the most changed one is added, which is that within 4 Å whose 1s level the defect moves most, up or down. In, Ga and Zn count as bonded to O within 2.65, 2.35 and 2.5 Å, and to H within 2.45, 2.2 and 2.25, and H to O within 1.3. Against PySCF's r²SCAN with all electrons in 11 small molecules, the gradients at In, Ga and Zn were on average 10 to 12% too small with the usual potentials, and 2 to 4% with semicore ones, which free the next s and p shells. With either they were about 4% too small at O, and 3% too large at H. In four cells of amorphous InGaZnO₄, semicore potentials raised In's by 10%, Ga's by 9% and Zn's by 4%. No value here is corrected for that. In five defects' cells with the usual potentials, a cutoff of 600 eV or four k-points moved an element's in r²SCAN by under 1% on average. No larger cell was tried, and no second code has repeated a film. Against seven measured couplings of Zn, Ga and O in crystalline oxides and hydroxides, r²SCAN's median miss was 20%, which misses our bar of 15%, LAK's 20% and HSE06's 18%. r²SCAN's were 20 to 26% too small at three Ga, 43% at the one Zn, and up to 17% too large at three O. With semicore potentials, which we tried afterwards, its median miss was 18%. We found none at In or H, or in a film."], "members": [{"member": "cell 1, site 102, Ga 57 (3 O)", "note": "Its form is shallow in r²SCAN, and may ionise in a larger cell.", "r²SCAN": 10.5, "HSE06": 10.6}, {"member": "cell 1, site 87, Ga 68 (3 O)"}, {"member": "cell 1, site 98, Ga 64 (3 O)"}, {"r²SCAN": 20.2, "HSE06": 20.8}, {"member": "cell 2, site 76, Ga 56 (3 O)"}, {"member": "cell 3, site 142, Ga 70 (3 O)", "r²SCAN": 12.4, "LAK": 14.1, "HSE06": 13.5}, {"member": "cell 5, site 174, Ga 61 (3 O)", "r²SCAN": 18.9, "LAK": 20.7, "HSE06": 20.0}, {"member": "cell 5, site 174, Ga 65 (3 O)", "r²SCAN": 22.6, "LAK": 23.1, "HSE06": 23.3}, {"member": "cell 5, site 76, Ga 68 (4 O)", "note": "Its form is shallow in r²SCAN, and may ionise in a larger cell.", "r²SCAN": 15.8, "LAK": 14.8, "HSE06": 16.0}, {"member": "cell 7, site 149, Ga 67 (3 O)", "note": "Its form is shallow in r²SCAN, and may ionise in a larger cell. Its form relaxes to another structure in HSE06.", "r²SCAN": 10.2}, {"member": "cell 8, site 134, Ga 69 (3 O)", "r²SCAN": 28.3, "LAK": 29.5, "HSE06": 29.3}]}, {"quantity": "the size of ¹¹⁵In's C_Q at the most changed metal within 4 Å at charge +2, in MHz", "methods_and_checks": ["Plane-wave PAW DFT in VASP 6.6.1, with the potentials In_d, Ga_d_GW, Zn, O and H, at 450 eV, in a periodic amorphous cell of about 72 metal atoms, made self-consistent at the one k-point (¼, ¼, ¼). Each run begins with a rough one in PBEsol, which in a charged cell gives a BRMIX warning, as it starts from neutral atoms. Every run is a single point at a structure that r²SCAN relaxed in our DFT code, in a cell that a learned potential had quenched. A defect's structure is a minimum from a search about one site. It needn't be the lowest there, nor its charge the stable one. The cell has one defect for about 100 O, and a uniform background cancels any charge. Its O are matched to the perfect film's by the least movement, which also names any vacant site, and a distance from the defect is from the nearest of that site and its H. r²SCAN and LAK are meta-GGAs, and HSE06 is a screened hybrid. A quadrupole coupling, as NMR sees it, is C_Q = eQV_zz/h, where V_zz is the largest principal value in size of the electric field gradient at the nucleus, with the atoms at rest and no spin. η is that tensor's asymmetry, from 0 to 1, and near 1 the sign of C_Q means little. Phys. 116, 1328, 2018), the last good to 8%. The cores are frozen, so their polarisation is left out. The atoms described are any H, any hydroxyl's O, the nearest metal to any H on metal and, where electrons are trapped, the nearby metal or pair of metals whose spheres gain most s electrons in r²SCAN. Beside an H, those must also match the metals that hold the electrons in our DFT code. If that leaves no O or no metal, the most changed one is added, which is that within 4 Å whose 1s level the defect moves most, up or down. In, Ga and Zn count as bonded to O within 2.65, 2.35 and 2.5 Å, and to H within 2.45, 2.2 and 2.25, and H to O within 1.3. Against PySCF's r²SCAN with all electrons in 11 small molecules, the gradients at In, Ga and Zn were on average 10 to 12% too small with the usual potentials, and 2 to 4% with semicore ones, which free the next s and p shells. With either they were about 4% too small at O, and 3% too large at H. In four cells of amorphous InGaZnO₄, semicore potentials raised In's by 10%, Ga's by 9% and Zn's by 4%. No value here is corrected for that. In five defects' cells with the usual potentials, a cutoff of 600 eV or four k-points moved an element's in r²SCAN by under 1% on average. No larger cell was tried, and no second code has repeated a film. Against seven measured couplings of Zn, Ga and O in crystalline oxides and hydroxides, r²SCAN's median miss was 20%, which misses our bar of 15%, LAK's 20% and HSE06's 18%. r²SCAN's were 20 to 26% too small at three Ga, 43% at the one Zn, and up to 17% too large at three O. With semicore potentials, which we tried afterwards, its median miss was 18%. We found none at In or H, or in a film."], "members": [{"member": "cell 1, site 102, In 48 (6 O)", "note": "Its form leaves a lasting rearrangement of the film.", "r²SCAN": 164.0, "LAK": 163.0, "HSE06": 173.0}, {"member": "cell 1, site 87, In 8 (5 O)", "r²SCAN": 250.0, "LAK": 245.0, "HSE06": 264.0}, {"member": "cell 1, site 98, In 21 (4 O)", "r²SCAN": 400.0, "LAK": 394.0, "HSE06": 419.0}, {"note": "Its form leaves a lasting rearrangement of the film.", "r²SCAN": 304.0, "LAK": 299.0, "HSE06": 320.0}, {"member": "cell 2, site 74, In 14 (5 O)", "note": "Its form leaves a lasting rearrangement of the film.", "r²SCAN": 412.0, "LAK": 410.0, "HSE06": 436.0}, {"member": "cell 3, site 103, In 10 (6 O)", "note": "Its form lies over another that a wider search found at its site.", "r²SCAN": 92.0, "LAK": 91.0, "HSE06": 97.0}, {"r²SCAN": 238.0}, {"member": "cell 3, site 142, In 19 (5 O)", "note": "Its form lies over another that a wider search found at its site.", "r²SCAN": 180.0, "LAK": 180.0, "HSE06": 190.0}, {"member": "cell 3, site 142, from a later search, In 46 (5 O)", "r²SCAN": 351.0, "LAK": 345.0, "HSE06": 370.0}, {"note": "Its form leaves a lasting rearrangement of the film.", "r²SCAN": 129.0, "LAK": 127.0, "HSE06": 137.0}, {"member": "cell 4, site 145, In 25 (5 O)", "note": "Its form leaves a lasting rearrangement of the film. Its form lies over another that a wider search found at its site.", "r²SCAN": 230.0, "LAK": 226.0}, {"member": "cell 4, site 170, In 20 (5 O)", "r²SCAN": 177.0, "LAK": 174.0, "HSE06": 189.0}, {"member": "cell 4, site 89, In 13 (5 O)", "note": "Its form leaves a lasting rearrangement of the film.", "r²SCAN": 204.0, "LAK": 203.0, "HSE06": 215.0}, {"member": "cell 5, site 174, In 30 (6 O)", "r²SCAN": 248.0, "LAK": 246.0, "HSE06": 262.0}, {"member": "cell 5, site 89, In 6 (6 O)", "note": "Its form relaxes to another structure in HSE06.", "r²SCAN": 296.0, "LAK": 296.0}, {"member": "cell 6, site 129, In 38 (5 O)", "r²SCAN": 270.0, "LAK": 270.0, "HSE06": 284.0}, {"note": "Its form leaves a lasting rearrangement of the film."}, {"member": "cell 6, site 169, In 15 (5 O)", "r²SCAN": 223.0, "LAK": 220.0, "HSE06": 237.0}, {"member": "cell 7, site 149, In 0 (5 O)", "note": "Its form leaves a lasting rearrangement of the film.", "r²SCAN": 288.0, "LAK": 287.0, "HSE06": 304.0}, {"member": "cell 7, site 156, In 20 (5 O)", "note": "Its form leaves a lasting rearrangement of the film.", "r²SCAN": 222.0, "LAK": 219.0, "HSE06": 234.0}, {"member": "cell 7, site 162, In 53 (4 O)", "note": "Its form lies over another that a wider search found at its site.", "r²SCAN": 458.0, "LAK": 448.0, "HSE06": 485.0}, {"member": "cell 7, site 162, from a later search, In 53 (5 O)", "note": "Its form leaves a lasting rearrangement of the film.", "r²SCAN": 229.0, "LAK": 225.0, "HSE06": 241.0}, {"member": "cell 7, site 99, In 42 (4 O)", "note": "Its form leaves a lasting rearrangement of the film. Its form lies over another that a wider search found at its site.", "r²SCAN": 180.0, "LAK": 179.0, "HSE06": 191.0}, {"note": "Its form lies over another that a wider search found at its site."}, {"member": "cell 8, site 134, In 50 (4 O)", "note": "Its form leaves a lasting rearrangement of the film.", "r²SCAN": 241.0, "LAK": 238.0, "HSE06": 256.0}, {"member": "cell 8, site 176, In 6 (5 O)", "r²SCAN": 158.0, "LAK": 156.0, "HSE06": 166.0}, {"member": "cell 8, site 91, In 10 (5 O)", "r²SCAN": 255.0, "LAK": 251.0, "HSE06": 270.0}]}, {"quantity": "the size of ¹¹⁵In's C_Q at a metal with a share of the trapped electrons at charge 0, in MHz", "methods_and_checks": ["Plane-wave PAW DFT in VASP 6.6.1, with the potentials In_d, Ga_d_GW, Zn, O and H, at 450 eV, in a periodic amorphous cell of about 72 metal atoms, made self-consistent at the one k-point (¼, ¼, ¼). Each run begins with a rough one in PBEsol, which in a charged cell gives a BRMIX warning, as it starts from neutral atoms. Every run is a single point at a structure that r²SCAN relaxed in our DFT code, in a cell that a learned potential had quenched. A defect's structure is a minimum from a search about one site. It needn't be the lowest there, nor its charge the stable one. The cell has one defect for about 100 O, and a uniform background cancels any charge. Its O are matched to the perfect film's by the least movement, which also names any vacant site, and a distance from the defect is from the nearest of that site and its H. r²SCAN and LAK are meta-GGAs, and HSE06 is a screened hybrid. A quadrupole coupling, as NMR sees it, is C_Q = eQV_zz/h, where V_zz is the largest principal value in size of the electric field gradient at the nucleus, with the atoms at rest and no spin. η is that tensor's asymmetry, from 0 to 1, and near 1 the sign of C_Q means little. Phys. 116, 1328, 2018), the last good to 8%. The cores are frozen, so their polarisation is left out. The atoms described are any H, any hydroxyl's O, the nearest metal to any H on metal and, where electrons are trapped, the nearby metal or pair of metals whose spheres gain most s electrons in r²SCAN. Beside an H, those must also match the metals that hold the electrons in our DFT code. If that leaves no O or no metal, the most changed one is added, which is that within 4 Å whose 1s level the defect moves most, up or down. In, Ga and Zn count as bonded to O within 2.65, 2.35 and 2.5 Å, and to H within 2.45, 2.2 and 2.25, and H to O within 1.3. Against PySCF's r²SCAN with all electrons in 11 small molecules, the gradients at In, Ga and Zn were on average 10 to 12% too small with the usual potentials, and 2 to 4% with semicore ones, which free the next s and p shells. With either they were about 4% too small at O, and 3% too large at H. In four cells of amorphous InGaZnO₄, semicore potentials raised In's by 10%, Ga's by 9% and Zn's by 4%. No value here is corrected for that. In five defects' cells with the usual potentials, a cutoff of 600 eV or four k-points moved an element's in r²SCAN by under 1% on average. No larger cell was tried, and no second code has repeated a film. Against seven measured couplings of Zn, Ga and O in crystalline oxides and hydroxides, r²SCAN's median miss was 20%, which misses our bar of 15%, LAK's 20% and HSE06's 18%. r²SCAN's were 20 to 26% too small at three Ga, 43% at the one Zn, and up to 17% too large at three O. With semicore potentials, which we tried afterwards, its median miss was 18%. We found none at In or H, or in a film."], "members": [{"member": "cell 1, site 102, In 53 (5 O)", "note": "Its form is shallow in r²SCAN, and may ionise in a larger cell.", "r²SCAN": 161.0, "LAK": 171.0, "HSE06": 176.0}, {"member": "cell 1, site 87, In 2 (5 O)"}, {"r²SCAN": 184.0, "LAK": 181.0, "HSE06": 193.0}, {"note": "Its form is shallow in r²SCAN, and may ionise in a larger cell. Its form leaves a lasting rearrangement of the film.", "LAK": 270.0, "HSE06": 282.0}, {"note": "Its form is shallow in r²SCAN, and may ionise in a larger cell. Its form leaves a lasting rearrangement of the film.", "r²SCAN": 220.0, "LAK": 208.0, "HSE06": 229.0}, {"member": "cell 2, site 74, In 39 (4 O)"}, {"member": "cell 2, site 74, In 7 (3 O)"}, {"member": "cell 2, site 76, In 5 (4 O)"}, {"member": "cell 3, site 103, In 10 (3 O)", "note": "Its form is shallow in r²SCAN, and may ionise in a larger cell.", "r²SCAN": 351.0, "LAK": 370.0, "HSE06": 373.0}, {"r²SCAN": 164.0, "LAK": 159.0, "HSE06": 177.0}, {"r²SCAN": 154.0, "LAK": 147.0, "HSE06": 159.0}, {"r²SCAN": 245.0, "LAK": 261.0, "HSE06": 264.0}, {"member": "cell 4, site 170, In 12 (4 O)", "note": "Its form is shallow in r²SCAN, and may ionise in a larger cell. Its form relaxes to another structure in HSE06.", "r²SCAN": 284.0, "LAK": 295.0, "HSE06": 302.0}, {"member": "cell 4, site 170, In 23 (5 O)", "note": "Its form is shallow in r²SCAN, and may ionise in a larger cell. Its form relaxes to another structure in HSE06.", "r²SCAN": 111.0, "LAK": 117.0, "HSE06": 121.0}, {"member": "cell 5, site 76, In 13 (5 O)", "note": "Its form is shallow in r²SCAN, and may ionise in a larger cell.", "HSE06": 99.0}, {"member": "cell 5, site 78, In 11 (4 O)", "note": "Its form is shallow in r²SCAN, and may ionise in a larger cell.", "r²SCAN": 154.0, "LAK": 162.0, "HSE06": 169.0}, {"member": "cell 5, site 78, In 38 (5 O)", "note": "Its form is shallow in r²SCAN, and may ionise in a larger cell.", "r²SCAN": 279.0, "LAK": 298.0, "HSE06": 299.0}, {"member": "cell 5, site 89, In 10 (3 O)", "r²SCAN": 222.0, "LAK": 234.0, "HSE06": 234.0}, {"member": "cell 6, site 129, In 38 (4 O)", "note": "Its form is shallow in r²SCAN, and may ionise in a larger cell.", "r²SCAN": 242.0, "LAK": 251.0, "HSE06": 258.0}, {"member": "cell 6, site 129, In 50 (5 O)", "note": "Its form is shallow in r²SCAN, and may ionise in a larger cell.", "r²SCAN": 281.0, "LAK": 283.0, "HSE06": 298.0}, {"note": "Its form is shallow in r²SCAN, and may ionise in a larger cell.", "r²SCAN": 108.0, "LAK": 115.0, "HSE06": 120.0}, {"note": "Its form is shallow in r²SCAN, and may ionise in a larger cell.", "r²SCAN": 193.0, "LAK": 183.0, "HSE06": 202.0}, {"member": "cell 6, site 169, In 1 (3 O)", "r²SCAN": 290.0, "LAK": 303.0, "HSE06": 307.0}, {"member": "cell 7, site 156, In 14 (5 O)", "note": "Its form is shallow in r²SCAN, and may ionise in a larger cell.", "r²SCAN": 95.0, "LAK": 97.0, "HSE06": 102.0}, {"member": "cell 7, site 156, In 20 (4 O)", "note": "Its form is shallow in r²SCAN, and may ionise in a larger cell.", "r²SCAN": 190.0, "LAK": 199.0, "HSE06": 204.0}, {"member": "cell 7, site 162, In 25 (5 O)", "note": "Its form is shallow in r²SCAN, and may ionise in a larger cell. Its form leaves a lasting rearrangement of the film.", "r²SCAN": 233.0, "LAK": 242.0, "HSE06": 246.0}, {"member": "cell 7, site 99, In 36 (4 O)", "r²SCAN": 156.0, "LAK": 169.0}, {"member": "cell 7, site 99, In 42 (4 O)", "r²SCAN": 116.0, "LAK": 131.0, "HSE06": 126.0}, {"r²SCAN": 211.0, "LAK": 227.0, "HSE06": 226.0}, {"r²SCAN": 195.0, "LAK": 200.0, "HSE06": 207.0}, {"member": "cell 8, site 134, In 3 (4 O)", "LAK": 149.0, "HSE06": 156.0}, {"member": "cell 8, site 176, In 14 (4 O)", "note": "Its form is shallow in r²SCAN, and may ionise in a larger cell.", "r²SCAN": 212.0, "LAK": 222.0, "HSE06": 229.0}, {"member": "cell 8, site 176, In 8 (5 O)", "note": "Its form is shallow in r²SCAN, and may ionise in a larger cell.", "r²SCAN": 226.0, "LAK": 219.0, "HSE06": 237.0}]}, {"quantity": "the size of ¹⁷O's C_Q at the most changed O within 4 Å at charge 0, in MHz", "methods_and_checks": ["Plane-wave PAW DFT in VASP 6.6.1, with the potentials In_d, Ga_d_GW, Zn, O and H, at 450 eV, in a periodic amorphous cell of about 72 metal atoms, made self-consistent at the one k-point (¼, ¼, ¼). Each run begins with a rough one in PBEsol, which in a charged cell gives a BRMIX warning, as it starts from neutral atoms. Every run is a single point at a structure that r²SCAN relaxed in our DFT code, in a cell that a learned potential had quenched. A defect's structure is a minimum from a search about one site. It needn't be the lowest there, nor its charge the stable one. The cell has one defect for about 100 O, and a uniform background cancels any charge. Its O are matched to the perfect film's by the least movement, which also names any vacant site, and a distance from the defect is from the nearest of that site and its H. r²SCAN and LAK are meta-GGAs, and HSE06 is a screened hybrid. A quadrupole coupling, as NMR sees it, is C_Q = eQV_zz/h, where V_zz is the largest principal value in size of the electric field gradient at the nucleus, with the atoms at rest and no spin. η is that tensor's asymmetry, from 0 to 1, and near 1 the sign of C_Q means little. Phys. 116, 1328, 2018), the last good to 8%. The cores are frozen, so their polarisation is left out. The atoms described are any H, any hydroxyl's O, the nearest metal to any H on metal and, where electrons are trapped, the nearby metal or pair of metals whose spheres gain most s electrons in r²SCAN. Beside an H, those must also match the metals that hold the electrons in our DFT code. If that leaves no O or no metal, the most changed one is added, which is that within 4 Å whose 1s level the defect moves most, up or down. In, Ga and Zn count as bonded to O within 2.65, 2.35 and 2.5 Å, and to H within 2.45, 2.2 and 2.25, and H to O within 1.3. Against PySCF's r²SCAN with all electrons in 11 small molecules, the gradients at In, Ga and Zn were on average 10 to 12% too small with the usual potentials, and 2 to 4% with semicore ones, which free the next s and p shells. With either they were about 4% too small at O, and 3% too large at H. In four cells of amorphous InGaZnO₄, semicore potentials raised In's by 10%, Ga's by 9% and Zn's by 4%. No value here is corrected for that. In five defects' cells with the usual potentials, a cutoff of 600 eV or four k-points moved an element's in r²SCAN by under 1% on average. No larger cell was tried, and no second code has repeated a film. Against seven measured couplings of Zn, Ga and O in crystalline oxides and hydroxides, r²SCAN's median miss was 20%, which misses our bar of 15%, LAK's 20% and HSE06's 18%. r²SCAN's were 20 to 26% too small at three Ga, 43% at the one Zn, and up to 17% too large at three O. With semicore potentials, which we tried afterwards, its median miss was 18%. We found none at In or H, or in a film."], "members": [{"note": "Its form is shallow in r²SCAN, and may ionise in a larger cell.", "r²SCAN": 5.26, "LAK": 4.94, "HSE06": 5.46}, {"r²SCAN": 3.58, "LAK": 3.42, "HSE06": 3.7}, {"member": "cell 1, site 87, O 106 (In2Ga)", "r²SCAN": 5.57, "LAK": 5.2, "HSE06": 5.81}, {"member": "cell 1, site 98, O 170 (In3)", "r²SCAN": 2.65, "LAK": 2.4, "HSE06": 2.81}, {"r²SCAN": 6.53, "LAK": 6.16, "HSE06": 6.76}, {"note": "Its form is shallow in r²SCAN, and may ionise in a larger cell. Its form leaves a lasting rearrangement of the film.", "r²SCAN": 4.33, "LAK": 3.97}, {"member": "cell 2, site 74, O 110 (In3)", "r²SCAN": 4.74, "LAK": 4.31, "HSE06": 4.99}, {"member": "cell 2, site 76, O 105 (In2Ga)", "r²SCAN": 4.83, "LAK": 4.58, "HSE06": 5.05}, {"member": "cell 3, site 103, O 152 (In2Ga)", "note": "Its form is shallow in r²SCAN, and may ionise in a larger cell.", "r²SCAN": 5.26, "LAK": 4.85, "HSE06": 5.57}, {"r²SCAN": 3.21, "LAK": 2.92, "HSE06": 3.33}, {"member": "cell 3, site 142, O 168 (In2Ga2)", "r²SCAN": 2.56, "LAK": 2.33, "HSE06": 2.65}, {"r²SCAN": 6.86, "LAK": 6.42, "HSE06": 7.11}, {"r²SCAN": 4.8, "LAK": 4.5, "HSE06": 4.95}, {"member": "cell 4, site 170, O 98 (In4)", "note": "Its form is shallow in r²SCAN, and may ionise in a larger cell. Its form relaxes to another structure in HSE06.", "r²SCAN": 1.43, "LAK": 1.41, "HSE06": 1.52}, {"member": "cell 5, site 174, O 99 (InGa2)", "r²SCAN": 4.33, "LAK": 3.99, "HSE06": 4.55}, {"note": "Its form is shallow in r²SCAN, and may ionise in a larger cell.", "r²SCAN": 5.13, "LAK": 4.77, "HSE06": 5.43}, {"note": "Its form is shallow in r²SCAN, and may ionise in a larger cell.", "r²SCAN": 6.3, "LAK": 5.93, "HSE06": 6.6}, {"member": "cell 5, site 89, O 135 (In3Ga)", "r²SCAN": 2.37, "LAK": 2.23, "HSE06": 2.4}, {"member": "cell 6, site 129, O 72 (In4)", "note": "Its form is shallow in r²SCAN, and may ionise in a larger cell.", "r²SCAN": 1.26, "LAK": 1.18, "HSE06": 1.37}, {"note": "Its form is shallow in r²SCAN, and may ionise in a larger cell.", "r²SCAN": 1.74, "LAK": 1.66, "HSE06": 1.73}, {"member": "cell 6, site 169, O 134 (In2Ga)", "r²SCAN": 3.22, "LAK": 3.0, "HSE06": 3.33}, {"note": "Its form is shallow in r²SCAN, and may ionise in a larger cell. Its form relaxes to another structure in HSE06.", "r²SCAN": 2.82, "LAK": 2.7, "HSE06": 2.92}, {"member": "cell 7, site 156, O 126 (In4)", "note": "Its form is shallow in r²SCAN, and may ionise in a larger cell.", "r²SCAN": 1.17, "LAK": 1.16, "HSE06": 1.28}, {"member": "cell 7, site 162, O 108 (In2Ga)", "note": "Its form is shallow in r²SCAN, and may ionise in a larger cell. Its form leaves a lasting rearrangement of the film.", "r²SCAN": 4.96, "LAK": 4.64, "HSE06": 5.17}, {"member": "cell 7, site 99, O 175 (In4)", "r²SCAN": 3.6, "LAK": 3.44, "HSE06": 3.78}, {"r²SCAN": 1.32, "LAK": 1.32, "HSE06": 1.36}, {"member": "cell 8, site 134, O 102 (In2Ga)", "r²SCAN": 5.27, "LAK": 4.91, "HSE06": 5.55}, {"member": "cell 8, site 176, O 174 (In2Ga2)", "note": "Its form is shallow in r²SCAN, and may ionise in a larger cell.", "r²SCAN": 2.96, "LAK": 2.85, "HSE06": 3.03}]}, {"quantity": "the size of ¹⁷O's C_Q at the most changed O within 4 Å at charge +2, in MHz", "methods_and_checks": ["Plane-wave PAW DFT in VASP 6.6.1, with the potentials In_d, Ga_d_GW, Zn, O and H, at 450 eV, in a periodic amorphous cell of about 72 metal atoms, made self-consistent at the one k-point (¼, ¼, ¼). Each run begins with a rough one in PBEsol, which in a charged cell gives a BRMIX warning, as it starts from neutral atoms. Every run is a single point at a structure that r²SCAN relaxed in our DFT code, in a cell that a learned potential had quenched. A defect's structure is a minimum from a search about one site. It needn't be the lowest there, nor its charge the stable one. The cell has one defect for about 100 O, and a uniform background cancels any charge. Its O are matched to the perfect film's by the least movement, which also names any vacant site, and a distance from the defect is from the nearest of that site and its H. r²SCAN and LAK are meta-GGAs, and HSE06 is a screened hybrid. A quadrupole coupling, as NMR sees it, is C_Q = eQV_zz/h, where V_zz is the largest principal value in size of the electric field gradient at the nucleus, with the atoms at rest and no spin. η is that tensor's asymmetry, from 0 to 1, and near 1 the sign of C_Q means little. Phys. 116, 1328, 2018), the last good to 8%. The cores are frozen, so their polarisation is left out. The atoms described are any H, any hydroxyl's O, the nearest metal to any H on metal and, where electrons are trapped, the nearby metal or pair of metals whose spheres gain most s electrons in r²SCAN. Beside an H, those must also match the metals that hold the electrons in our DFT code. If that leaves no O or no metal, the most changed one is added, which is that within 4 Å whose 1s level the defect moves most, up or down. In, Ga and Zn count as bonded to O within 2.65, 2.35 and 2.5 Å, and to H within 2.45, 2.2 and 2.25, and H to O within 1.3. Against PySCF's r²SCAN with all electrons in 11 small molecules, the gradients at In, Ga and Zn were on average 10 to 12% too small with the usual potentials, and 2 to 4% with semicore ones, which free the next s and p shells. With either they were about 4% too small at O, and 3% too large at H. In four cells of amorphous InGaZnO₄, semicore potentials raised In's by 10%, Ga's by 9% and Zn's by 4%. No value here is corrected for that. In five defects' cells with the usual potentials, a cutoff of 600 eV or four k-points moved an element's in r²SCAN by under 1% on average. No larger cell was tried, and no second code has repeated a film. Against seven measured couplings of Zn, Ga and O in crystalline oxides and hydroxides, r²SCAN's median miss was 20%, which misses our bar of 15%, LAK's 20% and HSE06's 18%. r²SCAN's were 20 to 26% too small at three Ga, 43% at the one Zn, and up to 17% too large at three O. With semicore potentials, which we tried afterwards, its median miss was 18%. We found none at In or H, or in a film."], "members": [{"member": "cell 1, site 102, O 156 (In3Ga)", "note": "Its form leaves a lasting rearrangement of the film.", "r²SCAN": 2.63, "LAK": 2.47, "HSE06": 2.72}, {"note": "Its form leaves a lasting rearrangement of the film.", "r²SCAN": 2.24, "LAK": 2.13, "HSE06": 2.3}, {"member": "cell 1, site 87, O 175 (In4)", "r²SCAN": 2.79, "LAK": 2.58, "HSE06": 2.97}, {"member": "cell 1, site 98, O 177 (In2Ga)", "r²SCAN": 4.55, "LAK": 4.34, "HSE06": 4.73}, {"note": "Its form leaves a lasting rearrangement of the film.", "r²SCAN": 1.8, "LAK": 1.68, "HSE06": 1.97}, {"note": "Its form leaves a lasting rearrangement of the film.", "r²SCAN": 3.52, "LAK": 3.23, "HSE06": 3.77}, {"member": "cell 2, site 74, O 134 (In2Ga)", "note": "Its form leaves a lasting rearrangement of the film.", "r²SCAN": 5.99, "LAK": 5.55, "HSE06": 6.25}, {"member": "cell 2, site 76, O 121 (In4)", "LAK": 2.37, "HSE06": 2.59}, {"member": "cell 3, site 103, O 81 (In4)", "note": "Its form lies over another that a wider search found at its site.", "r²SCAN": 2.82, "LAK": 2.79, "HSE06": 2.88}, {"r²SCAN": 4.21, "LAK": 3.99, "HSE06": 4.41}, {"member": "cell 3, site 142, O 168 (InGa2)", "note": "Its form lies over another that a wider search found at its site.", "r²SCAN": 5.33, "LAK": 4.91, "HSE06": 5.57}, {"member": "cell 3, site 142, from a later search, O 113 (In4)", "r²SCAN": 1.37, "LAK": 1.27, "HSE06": 1.45}, {"note": "Its form lies over another that a wider search found at its site.", "r²SCAN": 4.83, "HSE06": 5.06}, {"r²SCAN": 5.03, "LAK": 4.73, "HSE06": 5.28}, {"note": "Its form leaves a lasting rearrangement of the film.", "r²SCAN": 2.66, "HSE06": 2.83}, {"member": "cell 4, site 145, O 123 (In2Ga)", "note": "Its form leaves a lasting rearrangement of the film. Its form lies over another that a wider search found at its site.", "r²SCAN": 4.99, "LAK": 4.63, "HSE06": 5.23}, {"member": "cell 4, site 170, O 170 (In3)", "r²SCAN": 5.63, "LAK": 5.21, "HSE06": 5.93}, {"member": "cell 4, site 89, O 105 (In2Ga2)", "note": "Its form leaves a lasting rearrangement of the film.", "r²SCAN": 2.39, "LAK": 2.23}, {"member": "cell 5, site 174, O 96 (In2Ga2)", "r²SCAN": 3.55, "LAK": 3.43, "HSE06": 3.59}, {"member": "cell 5, site 76, O 170 (In2Ga2)", "r²SCAN": 5.08, "LAK": 4.93, "HSE06": 5.16}, {"member": "cell 5, site 78, O 145 (In2Ga2)", "r²SCAN": 2.72, "LAK": 2.66, "HSE06": 2.77}, {"member": "cell 5, site 89, O 111 (In4)", "note": "Its form relaxes to another structure in HSE06.", "r²SCAN": 2.68, "LAK": 2.47, "HSE06": 2.85}, {"member": "cell 6, site 129, O 80 (In3Ga)", "r²SCAN": 3.22, "LAK": 3.06, "HSE06": 3.35}, {"note": "Its form leaves a lasting rearrangement of the film."}, {"member": "cell 6, site 169, O 177 (In3)", "r²SCAN": 6.1, "LAK": 5.73, "HSE06": 6.37}, {"note": "Its form lies over another that a wider search found at its site. Its form relaxes to another structure in HSE06."}, {"note": "Its form leaves a lasting rearrangement of the film.", "r²SCAN": 2.83, "LAK": 2.7, "HSE06": 2.93}, {"member": "cell 7, site 156, O 133 (In3)", "note": "Its form leaves a lasting rearrangement of the film.", "r²SCAN": 5.14, "LAK": 4.81, "HSE06": 5.42}, {"member": "cell 7, site 162, O 178 (In3)", "note": "Its form lies over another that a wider search found at its site.", "r²SCAN": 3.41, "LAK": 3.13, "HSE06": 3.63}, {"member": "cell 7, site 162, from a later search, O 178 (In3)", "note": "Its form leaves a lasting rearrangement of the film.", "r²SCAN": 3.37, "LAK": 3.11, "HSE06": 3.59}, {"member": "cell 7, site 99, O 175 (In4)", "note": "Its form leaves a lasting rearrangement of the film. Its form lies over another that a wider search found at its site.", "r²SCAN": 4.27, "LAK": 3.96, "HSE06": 4.5}, {"note": "Its form lies over another that a wider search found at its site."}, {"member": "cell 8, site 134, O 83 (In3)", "note": "Its form leaves a lasting rearrangement of the film.", "r²SCAN": 5.36, "LAK": 5.06, "HSE06": 5.57}, {"member": "cell 8, site 176, O 141 (In2Ga)", "r²SCAN": 4.65, "LAK": 4.35, "HSE06": 4.87}, {"member": "cell 8, site 91, O 74 (In2Ga2)", "r²SCAN": 3.49, "LAK": 3.34, "HSE06": 3.52}]}, {"quantity": "the size of ⁷¹Ga's C_Q at the most changed metal within 4 Å at charge +2, in MHz", "methods_and_checks": ["Plane-wave PAW DFT in VASP 6.6.1, with the potentials In_d, Ga_d_GW, Zn, O and H, at 450 eV, in a periodic amorphous cell of about 72 metal atoms, made self-consistent at the one k-point (¼, ¼, ¼). Each run begins with a rough one in PBEsol, which in a charged cell gives a BRMIX warning, as it starts from neutral atoms. Every run is a single point at a structure that r²SCAN relaxed in our DFT code, in a cell that a learned potential had quenched. A defect's structure is a minimum from a search about one site. It needn't be the lowest there, nor its charge the stable one. The cell has one defect for about 100 O, and a uniform background cancels any charge. Its O are matched to the perfect film's by the least movement, which also names any vacant site, and a distance from the defect is from the nearest of that site and its H. r²SCAN and LAK are meta-GGAs, and HSE06 is a screened hybrid. A quadrupole coupling, as NMR sees it, is C_Q = eQV_zz/h, where V_zz is the largest principal value in size of the electric field gradient at the nucleus, with the atoms at rest and no spin. η is that tensor's asymmetry, from 0 to 1, and near 1 the sign of C_Q means little. Phys. 116, 1328, 2018), the last good to 8%. The cores are frozen, so their polarisation is left out. The atoms described are any H, any hydroxyl's O, the nearest metal to any H on metal and, where electrons are trapped, the nearby metal or pair of metals whose spheres gain most s electrons in r²SCAN. Beside an H, those must also match the metals that hold the electrons in our DFT code. If that leaves no O or no metal, the most changed one is added, which is that within 4 Å whose 1s level the defect moves most, up or down. In, Ga and Zn count as bonded to O within 2.65, 2.35 and 2.5 Å, and to H within 2.45, 2.2 and 2.25, and H to O within 1.3. Against PySCF's r²SCAN with all electrons in 11 small molecules, the gradients at In, Ga and Zn were on average 10 to 12% too small with the usual potentials, and 2 to 4% with semicore ones, which free the next s and p shells. With either they were about 4% too small at O, and 3% too large at H. In four cells of amorphous InGaZnO₄, semicore potentials raised In's by 10%, Ga's by 9% and Zn's by 4%. No value here is corrected for that. In five defects' cells with the usual potentials, a cutoff of 600 eV or four k-points moved an element's in r²SCAN by under 1% on average. No larger cell was tried, and no second code has repeated a film. Against seven measured couplings of Zn, Ga and O in crystalline oxides and hydroxides, r²SCAN's median miss was 20%, which misses our bar of 15%, LAK's 20% and HSE06's 18%. r²SCAN's were 20 to 26% too small at three Ga, 43% at the one Zn, and up to 17% too large at three O. With semicore potentials, which we tried afterwards, its median miss was 18%. We found none at In or H, or in a film."], "members": [{"note": "Its form leaves a lasting rearrangement of the film.", "LAK": 18.9, "HSE06": 19.8}, {"note": "Its form leaves a lasting rearrangement of the film.", "HSE06": 10.8}, {"member": "cell 2, site 76, Ga 56 (4 O)", "r²SCAN": 29.0, "LAK": 28.8, "HSE06": 29.8}, {"note": "Its form lies over another that a wider search found at its site.", "r²SCAN": 30.3, "LAK": 30.7, "HSE06": 31.6}, {"r²SCAN": 22.9, "LAK": 22.9, "HSE06": 23.5}, {"member": "cell 5, site 76, Ga 68 (5 O)", "r²SCAN": 18.2, "HSE06": 18.9}, {"member": "cell 5, site 78, Ga 67 (5 O)", "r²SCAN": 13.2, "LAK": 13.3, "HSE06": 13.7}, {"note": "Its form lies over another that a wider search found at its site. Its form relaxes to another structure in HSE06."}]}]}